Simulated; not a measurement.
{"formula": "Sr4Fe3MoO12", "space_group": "P4/mmm", "property": "relaxed structure and formation energy", "method": {"name": "r²SCAN+U (U = 2.5 eV on Fe and 2.7 eV on Mo)", "program": "dft", "known_error": "On oxides and halides with a U in our tests, it missed measured formation enthalpies by 0.03 eV per atom and volumes by 1% on average. Its competing phases and elements may have used any of our builds. Put on one zero, their energies agreed within 0.13 meV per atom in nine of ten, but about one magnetic run in fifty ended in another state."}, "notes": ["The hull is built from a list of measured and predicted phases of these elements, in the same method. Most of those were relaxed by a learned potential and then loosely by DFT, which in a few left the potential's cell as it was.", "The energies of the metals with a U, and of O₂, F₂ and Cl₂, each have a shift that is fitted to measured formation enthalpies.", "A label such as Fe1 counts that element's sites, in the structure's order.", "The formation energy is relative to fcc Sr (ferromagnetic in r²SCAN, unlike the real metal; the moments lower that metal by about 8 meV per Sr atom), Fe's fitted energy, Mo's fitted energy and O₂'s fitted energy.", "The relaxed crystal is itself among the listed phases, one from the Materials Project.", "In our tests on oxides, the gap in r²SCAN with a U missed measured ones by 0.5 eV on average, and was about as often too wide as too narrow.", "r²SCAN+U can choose the wrong magnetic order, or give one to a crystal that really has none."], "caution": "Some of these results are doubtful; see the notes after them.", "values": {"formation_energy_eV_per_atom": -2.446, "energy_above_hull_meV_per_atom": 8, "band_gap_eV": 0.31, "density_g_per_cm3": 5.55, "volume_Å3_per_atom": 12.07, "magnetic_order": "ferrimagnetic", "kind_of_order_is_decided_in_this_method": true, "net_moment_μB_per_formula_unit": 4.0, "dimensions_of_bonding": 3, "is_polar": false, "nearest_neighbours_Å": {"Fe–O": 1.89, "Mo–O": 1.9, "Sr–O": 2.7}, "neighbours": {"Sr": "12 O at 2.70 to 2.86 Å [SrO₁₂ cuboctahedron]", "Fe1 and Fe2": "6 O at 1.96 to 2.01 Å [FeO₆ octahedron]", "Fe3": "6 O (4 at 1.89 and 2 at 2.07 Å) [FeO₆ octahedron]", "Mo": "6 O at 1.90 Å [MoO₆ octahedron]", "O1 and O3": "2 Fe at 1.89 to 2.01 Å (180° apart) and 4 Sr at 2.70 to 2.76 Å", "O2 and O4": "1 Mo at 1.90 Å, 1 Fe at 2.00 to 2.07 Å (Mo–O–Fe 180°) and 4 Sr at 2.77 to 2.86 Å"}, "shortest_distances_of_other_pairs_Å": {"Sr–Fe": 3.33, "Sr–Mo": 3.46, "Sr–Sr": 3.74, "Fe–Fe": 3.9, "Fe–Mo": 3.9}, "lowest_mixture_of_other_formulas": [{"formula": "Sr4Fe4O11", "space_group": "Cmmm", "share_of_atoms": 0.475, "formation_energy_eV_per_atom": -2.33, "structure_is_from": "the Materials Project"}, {"formula": "SrMoO4", "space_group": "I4_1/a", "share_of_atoms": 0.3, "formation_energy_eV_per_atom": -2.678, "structure_is_from": "the Materials Project"}, {"formula": "Sr2Fe2O5", "space_group": "Ima2", "share_of_atoms": 0.225, "formation_energy_eV_per_atom": -2.415}], "energy_above_that_mixture_meV_per_atom": 8}, "structure": {"cell": {"a": 5.517, "c": 7.929}, "sites": [["Sr", "4i", 0, 0.5, 0.236], ["Fe", "1a", 0, 0, 0], ["Fe", "1b", 0, 0, 0.5], ["Fe", "1c", 0.5, 0.5, 0], ["Mo", "1d", 0.5, 0.5, 0.5], ["O", "2g", 0, 0, 0.2476], ["O", "2h", 0.5, 0.5, 0.2606], ["O", "4j", 0.2577, 0.2577, 0], ["O", "4k", 0.2565, 0.2565, 0.5]], "relaxed_in": "r²SCAN+U (U = 2.5 eV on Fe and 2.7 eV on Mo)", "before_relaxation": {"source": "a calculated one from the Materials Project", "space_group": "P4/mmm", "cell": {"a": 5.601, "c": 7.998}, "sites": [["Sr", "4i", 0, 0.5, 0.2336], ["Fe", "1a", 0, 0, 0], ["Fe", "1b", 0, 0, 0.5], ["Fe", "1c", 0.5, 0.5, 0], ["Mo", "1d", 0.5, 0.5, 0.5], ["O", "2g", 0, 0, 0.2503], ["O", "2h", 0.5, 0.5, 0.2579], ["O", "4j", 0.2546, 0.2546, 0], ["O", "4k", 0.2557, 0.2557, 0.5]]}}, "notes_on_the_results": {"notes": ["A learned potential took the relaxation's first steps, and DFT finished it. Its relaxation looked for no distortion of lower symmetry, except any that an order of spins or orbitals brings. A separate calculation of its harmonic phonons, in the same method, gave an imaginary mode. That may mean that the crystal would distort at 0 K, but in a metal or a magnet it can also be only an error of that calculation. These values are for the structure as given.", "Through its 12 O, Sr shares faces with 6 Sr, 6 Fe and 2 Mo, and corners with 12 Sr. Through its 6 O, Fe1 shares faces with 8 Sr, and corners with 6 Fe (Fe–O–Fe 180°). Through its 6 O, Fe2 shares faces with 8 Sr, and corners with 2 Fe (Fe–O–Fe 180°) and 4 Mo. Through its 6 O, Fe3 shares faces with 8 Sr, and corners with 4 Fe (Fe–O–Fe 180°) and 2 Mo. Through its 6 O, Mo shares faces with 8 Sr, and corners with 6 Fe.", "Another structure of this formula, one from the Materials Project in space group Im-3m, lies 6 meV per atom above the crystal.", "Occupations of the d shells' natural orbitals, out of 1 for each spin, with U = 2.5 eV on Fe and 2.7 eV on Mo: Fe1, majority 1.00 × 3, 0.96, 0.95 and minority 0.30, 0.22, 0.12 × 3; Fe2, majority 1.00 × 3, 0.99 × 2 and minority 0.28, 0.22, 0.11 × 2, 0.09; Fe3, majority 1.00 × 3, 0.99, 0.80 and minority 0.32, 0.23, 0.17, 0.16 × 2; Mo, 0.43, 0.41, 0.38 × 3 in both spins.", "The electrons with a U may settle in several states, and this is the lowest that a search found in this cell.", "Whether the band gap is direct is left open, since the calculated cell is nearly 4 copies of a smaller one, whose bands it folds together."]}, "run_times": {"relaxation_and_ground_state": ["r²SCAN+U single point, 11 runs (20 atoms, spin-polarised): from 12 s (36 k-points, light settings) to 28 s (144 k-points, light settings) on 4 vCPUs (AMD EPYC), summing to 3.5 min.", "r²SCAN+U single point, 12 runs (spin-polarised): from 11 s (20 atoms, 180 k-points, light settings) to 78 s (40 atoms, 96 k-points) on 16 vCPUs (AMD EPYC), summing to 8.1 min.", "r²SCAN+U search for the lowest filling of the orbitals, 2 runs (20 atoms, 18 k-points, spin-polarised, light settings): 13 to 30 s each on 4 vCPUs (AMD EPYC).", "r²SCAN+U relaxation, 4 runs (spin-polarised): from 17 s (20 atoms, 72 k-points, 6 steps) to 1.9 min (40 atoms, 54 k-points, 7 steps) on 16 vCPUs (AMD EPYC), summing to 3.9 min.", "r²SCAN+U single point (20 atoms, 108 k-points, light settings): 22 s on 4 vCPUs (AMD EPYC).", "r²SCAN+U single point with band energies, 2 runs (20 atoms, 192 k-points, spin-polarised): 14 s (bands at 24 k-points) and 23 s (bands at 80 k-points) on 16 vCPUs (AMD EPYC).", "Together these used 3.7 vCPU-hours."]}}